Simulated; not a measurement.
{"formula": "LaMn2Si", "space_group": "R3m", "property": "magnetic ground state among collinear orders", "method": {"name": "r²SCAN", "program": "dft", "known_error": "On metals of V to Ni other than oxides and halides in our tests, it told rightly whether a magnet has a net moment or is an antiferromagnet in 82 of 96, made strong magnets' net moments 14% too large on average, and gave moments to 13 of 22 that have no magnetic order. Its competing phases and elements may have used any of our builds. Put on one zero, their energies agreed within 0.13 meV per atom in nine of ten, but about one magnetic run in fifty ended in another state."}, "notes": ["The moments are spins alone, and a site's is that within a sphere whose radius is about 0.4 of its atom's shortest bond.", "A label such as Mn1 counts that element's sites, in the structure's order.", "Plain r²SCAN's moments in the antiferromagnetic metals that we tested were about right where the measured ones are large, but 1 to 2 μB too high where those are about 2 μB or less. Plain r²SCAN also gives moments, small or large, to many metals that have no magnetic order.", "r²SCAN's large moments on Mn made several metals' volumes over 5% too large in our tests."], "caution": "Some of these results are doubtful; see the notes after them.", "structure": {"cell": {"a": 4.187, "c": 16.424}, "sites": [["La", "3a", 0, 0, 0], ["Mn", "3a", 0, 0, 0.1975], ["Mn", "3a", 0, 0, 0.5046], ["Si", "3a", 0, 0, 0.7932]], "relaxed_in": "r²SCAN", "starting_structure": "a calculated one from the Alexandria database"}, "values": {"magnetic_order": "antiferromagnetic", "kind_of_order_is_decided_in_this_method": true, "net_moment_μB_per_formula_unit": 0.0, "site_moments_μB": {"La": [0.04, -0.04], "Mn1": [3.47, -3.47], "Mn2": [3.32, -3.32]}, "list_of_orders": [{"order": "the ground state's order (spins opposed in all of the Mn1–Mn2 pairs at 2.44 Å and none at 5.08 Å)", "energy_meV_per_magnetic_atom": -40}, {"order": "spins opposed in all of the Mn1–Mn2 pairs at 2.44 Å and all at 5.08 Å", "energy_meV_per_magnetic_atom": 0}, {"order": "spins opposed in 2/3 of the Mn1–Mn2 pairs at 2.44 Å and all at 5.08 Å", "energy_meV_per_magnetic_atom": 166}, {"order": "spins opposed in 2/3 of the Mn1–Mn2 pairs at 2.44 Å and none at 5.08 Å", "energy_meV_per_magnetic_atom": 179}]}, "ground_state": {"method": "r²SCAN", "program": "dft", "energy_above_hull_meV_per_atom": 63}, "notes_on_the_results": {"notes": ["By their coarse meshes of k-points, the list's energies can be several meV off.", "Spins are opposed in all of the Mn1–Mn2 pairs at 2.46 Å.", "This is the lowest state found from nine collinear starts. The list's distances and energies, per Mn, are from rougher runs with fewer k-points, on the structure relaxed from parallel spins. With the two compared states relaxed and with the full k-points, this state lies 48 meV per Mn below the state that parallel spins led to. Some spins of a parallel start turned over by themselves, so there is no relaxed parallel state to compare with. The list leaves out further states, from +253 up."]}}